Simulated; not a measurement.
{"formula": "In6WO12", "space_group": "R-3", "property": "Seebeck coefficient against doping and temperature", "of": {"carriers": "electrons"}, "method": {"name": "Boltzmann equation at a constant relaxation time, on HSE06's bands with spin–orbit coupling, as our own script fitted them to its levels and r²SCAN's", "program": "The DFT code and BoltzTraP2 26.3.1", "known_error": "In our only tests with gaps over 1 eV in r²SCAN, on three oxides and TiCoSb, whose gaps reach 2.2 eV, it fell short of all 14 measured coefficients, typically by a third."}, "notes": ["BoltzTraP2 interpolated the bands from 76 k-points that symmetry leaves distinct, and misses further points near the edges by about 5 meV.", "Each mass is that of one parabolic band with as many electrons and the same conductivity or Seebeck coefficient.", "The values without an axis are for grains of all orientations side by side.", "While one sign of carrier conducts, the coefficient depends on how the relaxation time changes with energy, and not on its length. The second set of values has scattering in proportion to the density of states, which in doped crystals missed measurements by more, nearly always falling short, and sometimes had the wrong sign.", "The highest power factor is sought among the dopings of 10¹⁷ to 10²¹ per cm³ that give the coefficient the carriers' own sign, and leave the Fermi level within 0.5 eV of the gap.", "Doping only moves the Fermi level in the static crystal's bands, which is crude at 10²¹ per cm³. Phonon drag and polarons are left out, and whether the crystal can be so doped or so heated isn't calculated.", "The remaining notes are on the crystal's structure and ground state.", "The gap in r²SCAN is typically 20 to 30% too narrow, by our tests."], "caution": "Some of these results are doubtful; see the notes after them.", "values": {"net_doping_per_cm3": [1e+18, 1e+19, 1e+20, 1e+21], "seebeck_coefficient_microvolt_per_K": {"300 K": [-331, -150, -40, null], "600 K": [-421, -229, -76, null], "900 K": [-474, -279, -109, null]}, "seebeck_coefficient_with_scattering_by_density_of_states_microvolt_per_K": {"300 K": [-281, -111, -22, null], "600 K": [-371, -183, -43, null], "900 K": [-422, -229, -64, null]}, "seebeck_coefficient_by_axis_microvolt_per_K": {"a": {"300 K": [-331, -150, -41, null], "600 K": [-422, -230, -77, null], "900 K": [-476, -281, -111, null]}, "c": {"300 K": [-330, -149, -38, null], "600 K": [-419, -227, -73, null], "900 K": [-471, -276, -105, null]}}, "conductivity_over_relaxation_time_1e18_per_ohm_m_s": {"300 K": [0.098, 0.96, 8.8, null], "600 K": [0.094, 0.93, 8.5, null], "900 K": [0.089, 0.88, 7.8, null]}, "conductivity_over_relaxation_time_by_axis_1e18_per_ohm_m_s": {"a": {"300 K": [0.099, 0.98, 9.1, null], "600 K": [0.096, 0.95, 8.8, null], "900 K": [0.091, 0.9, 8.1, null]}, "c": {"300 K": [0.096, 0.94, 8.3, null], "600 K": [0.091, 0.9, 8.0, null], "900 K": [0.085, 0.84, 7.2, null]}}, "fermi_level_above_the_conduction_band_bottom_eV": {"300 K": [-0.03, 0.05, 0.26, null], "600 K": [-0.12, 0.01, 0.25, null], "900 K": [-0.23, -0.05, 0.22, null]}, "conductivity_mass_in_electron_masses": {"300 K": [0.29, 0.29, 0.32, null], "600 K": [0.3, 0.3, 0.33, null], "900 K": [0.32, 0.32, 0.36, null]}, "seebeck_mass_in_electron_masses": {"300 K": [0.28, 0.28, 0.29, null], "600 K": [0.28, 0.29, 0.28, null], "900 K": [0.29, 0.29, 0.29, null]}, "highest_power_factor_over_relaxation_time_1e10_W_per_m_K2_s": {"300 K": 2.2, "600 K": 6.0, "900 K": 10}, "doping_at_that_power_factor_per_cm3": {"300 K": 1e+19, "600 K": 4e+19, "900 K": 5e+19}, "seebeck_coefficient_at_that_power_factor_microvolt_per_K": {"300 K": -129, "600 K": -136, "900 K": -152}, "gap_of_these_bands_eV": 3.69}, "structure": {"cell": {"a": 9.518, "c": 8.95}, "sites": [["In", "18f", 0.0331, 0.2493, 0.6442], ["W", "3a", 0, 0, 0], ["O", "18f", 0.0167, 0.1766, 0.8813], ["O", "18f", 0.0193, 0.2186, 0.3945]], "relaxed_in": "r²SCAN", "starting_structure": "a measured one from the Crystallography Open Database"}, "ground_state": {"method": "r²SCAN", "program": "dft", "energy_above_hull_meV_per_atom": 7, "magnetic_order": "none"}, "notes_on_the_results": {"notes": ["The bands are r²SCAN's, corrected by a fit to HSE06's own levels at 36 k-points. Near the edges the fit misses a point that is left out of it by about 5 meV, on average.", "The bands have a gap of 3.69 eV, against a gap of 2.71 eV in r²SCAN with spin–orbit coupling.", "Within 0.3 eV of their bottom, the conduction bands have minima at Γ (one valley).", "A null Seebeck coefficient at one doping is where the Fermi level would lie over 0.5 eV beyond the gap, which wasn't calculated."]}, "run_times": {"this_property": ["r²SCAN+SOC single point with band energies, 4 runs (19 atoms, 54 k-points): from 46 s (bands at 6 k-points) to 2.8 min (bands at 65 k-points) on 16 vCPUs, summing to 6.0 min.", "Gaussian-process model of a hybrid's correction to the bands, 3 runs: 1 to 2 s each on 4 vCPUs (AMD EPYC), summing to 5 s.", "HSE06+SOC single point with band energies, 4 runs (19 atoms, 3×3×3 k-mesh, light settings): from 3.0 min (bands at 6 k-points) to 9.2 min (bands at 9 k-points) on 32 vCPUs, summing to 23 min.", "BoltzTraP2, band interpolation and Boltzmann transport (19 atoms, 17 bands, 76 irreducible k-points): 7 s on 4 vCPUs (AMD EPYC).", "BoltzTraP2, band interpolation and search for valleys (19 atoms, 17 bands, 76 irreducible k-points): 3 s on 4 vCPUs (AMD EPYC).", "Together these used 14 vCPU-hours."]}}